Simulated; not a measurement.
{"formula": "MnIr3Al4", "space_group": "Pmmm", "property": "surface energy and work function", "of": {"face": "(0 0 1)", "terminations": ["MnAl, with IrAl at 2.13 Å beneath it as cut", "IrAl, with IrAl at 2.13 Å and IrAl at 4.26 Å beneath it as cut"]}, "method": {"name": "r²SCAN on a slab", "program": "dft", "known_error": "In our r²SCAN tests on four faces of Fe and Ni, work functions were 0.25 to 1.0 eV too low, and Fe's mean surface energy matched measurement; other magnets' are untested."}, "notes": ["The slab was started in the crystal's magnetic order, and no other was tried at the face.", "The surface stress is rough: in our test on one face of a metal, it went from 0.8 to 1.9 N/m with the mesh and the thickness.", "The moments are sizes, for each element's outermost atoms, however deep those lie. Each is within a sphere whose radius is about 0.4 of its atom's shortest bond, so a change in that bond at the face changes the value by that alone.", "The cut breaks 15.8 Al–Al (3.01 Å), 15.8 Ir–Al (2.59 Å), 15.8 Mn–Al (2.61 Å) and 15.8 Mn–Ir (2.99 Å) bonds per nm², for the two new faces together.", "The slab's two sides differ, so its energy and stress are their means, and any pair of numbers is in the order of the terminations.", "The slab is bare and stoichiometric. A learned potential (PET-OMat) chose its cut and starting positions, from which r²SCAN relaxed it, with its middle held. A reconstruction may have been missed, and no other thickness was tried.", "The values leave out spin–orbit coupling.", "The remaining notes are on the crystal's structure and ground state.", "r²SCAN can give a metal moments that are too large, or that the real one lacks, and can choose the wrong order."], "values": {"mean_surface_energy_J_per_m2": 1.67, "work_function_eV": [4.39, 5.11], "mean_tensile_surface_stress_averaged_over_directions_N_per_m": 3.2, "outer_atoms_move_out_from_slab_middle_A": [{"Mn": 0.28, "Al": -0.04}, {"Ir": -0.11, "Al": 0.11}], "moment_within_spheres_of_topmost_atoms_μB": [{"Mn": 3.79}, {"Mn": 3.07}], "their_moment_within_spheres_in_the_crystal_μB": [{"Mn": 3.1}, {"Mn": 3.1}]}, "structure": {"cell": {"a": 2.989, "b": 4.235, "c": 8.507}, "sites": [["Mn", "1a", 0, 0, 0], ["Ir", "1c", 0, 0, 0.5], ["Ir", "2r", 0, 0.5, 0.2488], ["Al", "1f", 0.5, 0.5, 0], ["Al", "1h", 0.5, 0.5, 0.5], ["Al", "2s", 0.5, 0, 0.2508]], "relaxed_in": "r²SCAN", "starting_structure": "a calculated one from the Alexandria database", "slab": {"atoms": 16, "thickness_A": 17.0, "surface_cell": {"a": 2.99, "b": 4.24, "gamma": 90.0}}}, "ground_state": {"method": "r²SCAN", "program": "dft", "energy_above_hull_meV_per_atom": 59, "magnetic_order": "ferromagnetic"}, "notes_on_the_results": {"notes": ["Another cut of this face gives 1.85 J/m², as the mean of its two sides."]}, "run_times": {"this_property": ["The learned potential PET-OMat, first guess at the structure, which DFT may not use (8 atoms): 16 s on 4 vCPUs (AMD EPYC).", "The learned potential PET-OMat, screening and relaxations of candidate slabs, 3 runs (at most 96 atoms): from 34 s (1 face) to 2.4 min (12 faces) on 16 vCPUs (AMD EPYC), summing to 3.7 min.", "r²SCAN relaxation in a fixed cell, 5 runs (spin-polarised, cell with vacuum): from 44 s (16 atoms, 117 k-points, 6 steps) to 3.6 min (48 atoms, 26 k-points, 6 steps) on 16 vCPUs, summing to 7.6 min.", "r²SCAN single point, 9 runs (spin-polarised): from 13 s (8 atoms, 2,128 k-points) to 3.0 min (48 atoms, 57 k-points, cell with vacuum) on 16 vCPUs, summing to 8.7 min.", "Together these used 5.4 vCPU-hours.", "These runs were for 5 cuts of its faces together."]}}